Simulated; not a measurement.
{"formula": "Pb3Fe2F12", "space_group": "P-1", "property": "electric field gradients and quadrupole couplings", "method": {"name": "r²SCAN+U (U = 2.5 eV on Fe)", "program": "dft", "known_error": "In our tests on 74 crystals, none a known magnet or with a U, 83 quadrupole couplings lay typically 10% from the measured ones, but small ones can be far off, and in four salts with nearly degenerate d orbitals Fe's Mössbauer splittings were mostly 1.6 to 3 times too large."}, "notes": ["The gradients are for atoms at rest. Vzz is the tensor's principal value of largest size. A site's number counts its element's sites in the structure's order.", "Spin–orbit coupling is left out, which can move the gradients at and beside Pb. In our tests it moved some heavy elements' by next to nothing, and Bi's in Bi₂Se₃ by over half.", "We haven't compared a gradient at Pb1, Pb2 and Pb3 with measurement, so the known error doesn't cover it.", "The gradients are those of the magnetic state, whose order, uneven filling of the orbitals or slight distortion can give a site a gradient or an asymmetry that the structure's symmetry forbids. Where it makes a site's atoms differ, the largest is given.", "The remaining notes are on the crystal's structure and ground state.", "In our tests on five chlorides and bromides, the gap in r²SCAN with a U was up to 1.5 eV too narrow. We have tested no fluoride, whose gap may be several eV too narrow.", "r²SCAN+U can choose the wrong magnetic order, or give one to a crystal that really has none."], "caution": "Some of these results are doubtful; see the notes after them.", "structure": {"cell": {"a": 7.387, "b": 7.597, "c": 9.84, "alpha": 110.18, "beta": 107.99, "gamma": 95.76}, "sites": [["Pb", "2i", 0.0897, 0.2381, 0.4715], ["Pb", "2i", 0.2695, 0.2181, 0.8831], ["Pb", "2i", 0.3112, 0.6796, 0.2997], ["Fe", "2i", 0.1672, 0.7331, 0.9319], ["Fe", "2i", 0.4953, 0.7935, 0.7085], ["F", "2i", 0.0157, 0.7076, 0.0518], ["F", "2i", 0.0126, 0.8901, 0.358], ["F", "2i", 0.0191, 0.5092, 0.7481], ["F", "2i", 0.0564, 0.8996, 0.8414], ["F", "2i", 0.3024, 0.9363, 0.6574], ["F", "2i", 0.3213, 0.5773, 0.5257], ["F", "2i", 0.3233, 0.3508, 0.2232], ["F", "2i", 0.3246, 0.5817, 0.028], ["F", "2i", 0.3436, 0.9618, 0.1192], ["F", "2i", 0.3574, 0.3264, 0.7055], ["F", "2i", 0.3784, 0.144, 0.42], ["F", "2i", 0.379, 0.7563, 0.8522]], "relaxed_in": "r²SCAN+U (U = 2.5 eV on Fe)", "starting_structure": "a calculated one from the Materials Project"}, "values": {"sites": {"Pb1": {"Vzz_1e21_V_per_m2": 10.6, "asymmetry": 0.84}, "Pb2": {"Vzz_1e21_V_per_m2": 8.81, "asymmetry": 0.8}, "Pb3": {"Vzz_1e21_V_per_m2": 9.57, "asymmetry": 0.68}, "Fe1": {"Vzz_1e21_V_per_m2": -2.5, "asymmetry": 0.44}, "Fe2": {"Vzz_1e21_V_per_m2": -2.07, "asymmetry": 0.64}, "F1": {"Vzz_1e21_V_per_m2": 7.9, "asymmetry": 0.46, "Vzz_axis": "towards a neighbouring Fe"}, "F2": {"Vzz_1e21_V_per_m2": -3.12, "asymmetry": 0.39, "Vzz_axis": "at 72° to its shortest bond (to Pb)"}, "F3": {"Vzz_1e21_V_per_m2": 6.42, "asymmetry": 0.54, "Vzz_axis": "towards a neighbouring Fe"}, "F4": {"Vzz_1e21_V_per_m2": 6.37, "asymmetry": 0.37, "Vzz_axis": "towards a neighbouring Fe"}, "F5": {"Vzz_1e21_V_per_m2": 5.71, "asymmetry": 0.37, "Vzz_axis": "towards a neighbouring Fe"}, "F6": {"Vzz_1e21_V_per_m2": 5.55, "asymmetry": 0.86, "Vzz_axis": "towards a neighbouring Fe"}, "F7": {"Vzz_1e21_V_per_m2": 8.29, "asymmetry": 0.35, "Vzz_axis": "at 16° to its shortest bond (to Fe)"}, "F8": {"Vzz_1e21_V_per_m2": 4.59, "asymmetry": 0.86, "Vzz_axis": "towards a neighbouring Fe"}, "F9": {"Vzz_1e21_V_per_m2": 11.0, "asymmetry": 0.14, "Vzz_axis": "towards a neighbouring Fe"}, "F10": {"Vzz_1e21_V_per_m2": -5.3, "asymmetry": 0.07, "Vzz_axis": "at 80° to its shortest bond (to Pb)"}, "F11": {"Vzz_1e21_V_per_m2": 5.96, "asymmetry": 0.48, "Vzz_axis": "at 14° to its shortest bond (to Fe)"}, "F12": {"Vzz_1e21_V_per_m2": 10.6, "asymmetry": 0.24, "Vzz_axis": "at 12° to its shortest bond (to Fe)"}}}, "ground_state": {"method": "r²SCAN+U", "program": "dft", "energy_above_hull_meV_per_atom": 0, "magnetic_order": "ferrimagnetic"}, "notes_on_the_results": {"notes": ["By Löwdin's projections, F12's p orbital along the axis of Vzz holds 1.82 electrons, and the two across it 1.94 each on average; F7's p orbital along the axis of Vzz holds 1.82 electrons, and the two across it 1.93 each on average; F9's p orbital along the axis of Vzz holds 1.82 electrons, and the two across it 1.95 each on average. These counts move charge from anions to cations, so they compare only between sites with like neighbours, and to about 0.03 electron. In our tests an imbalance of under 0.2 electron followed the gradient poorly.", "Where the asymmetry is near 1, Vzz's sign and axis say little.", "The remaining notes are on the crystal's structure and ground state.", "Its opposed Fe moments are equal, as in an antiferromagnet, and it counts as ferrimagnetic only because no symmetry relates their sites."]}, "run_times": {"this_property": ["r²SCAN+U single point with electric field gradients (34 atoms, 96 k-points, spin-polarised): 87 s on 16 vCPUs (AMD EPYC).", "r²SCAN+U single point (34 atoms, 96 k-points, spin-polarised): 2.4 min on 16 vCPUs (AMD EPYC).", "Together these used 61 vCPU-minutes."]}}